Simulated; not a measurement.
{"formula": "BaBe2CoF8", "space_group": "C2/m", "property": "band gap", "method": {"name": "HSE06, without phonons or spin–orbit coupling", "program": "dft", "known_error": "In our tests on 44 magnetic insulators of 3d metals, HSE06 missed the measured gap, mostly an edge of absorption, by 0.7 eV on average, and was usually too wide."}, "notes": ["The least direct gap is taken within one spin.", "Excitations within a partly filled d shell can absorb light far below this gap.", "Coordinates of k are in the reciprocal axes of the conventional cell.", "The remaining notes are on the crystal's structure and ground state.", "r²SCAN+U can choose the wrong magnetic order, or give one to a crystal that really has none."], "caution": "The crystal's structure or ground state is in some doubt; see the notes after the results.", "values": {"band_gap_eV": 5.21, "gap_type": "indirect", "valence_top_at": "zone-boundary point k = (0, 0, 0.5)", "conduction_bottom_at": "zone-boundary point k = (1, 0, 0)", "least_direct_gap_eV": 5.27, "least_direct_gap_at": "zone-boundary point k = (1, 0, 0)", "sizes_of_the_largest_moments_within_atomic_spheres_μB": {"Co": 2.64}}, "structure": {"cell": {"a": 8.06, "b": 5.272, "c": 7.686, "beta": 95.42}, "sites": [["Ba", "2a", 0, 0, 0], ["Be", "4i", 0.3767, 0, 0.7123], ["Co", "2c", 0, 0, 0.5], ["F", "4i", 0.2427, 0, 0.5605], ["F", "4i", 0.3153, 0, 0.9], ["F", "8j", 0.0139, 0.2575, 0.2974]], "relaxed_in": "r²SCAN+U (U = 2.3 eV on Co)", "starting_structure": "a calculated one from the Alexandria database"}, "ground_state": {"method": "r²SCAN+U", "program": "dft", "energy_above_hull_meV_per_atom": 38, "band_gap_eV": 4.03, "magnetic_order": "ferromagnetic", "kind_of_order_is_decided_in_this_method": false}, "notes_on_the_results": {"notes": ["Both edges belong to the minority spin.", "The remaining notes are on the crystal's structure and ground state.", "The magnetic order is undecided, since the lowest states are too close to rank with confidence."]}, "run_times": {"this_property": ["HSE06 single point with band energies (12 atoms, 36 k-points, bands at 5 k-points, spin-polarised): 24 s on 16 vCPUs (Intel Xeon)."]}}